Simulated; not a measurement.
{"formula": "PdAg4Sn", "space_group": "C2/m", "property": "Mössbauer parameters", "of": {"nucleus": "119Sn"}, "method": {"name": "r²SCAN", "program": "dft", "known_error": "In our tests its isomer shifts missed 27 measured ones by 0.12 mm/s on average, and its splittings were typically a quarter off, and too large for tin(II)."}, "notes": ["The parameters are for atoms at rest. Velocities are for the γ ray of 23.87 keV. The splitting has the sign of eQVzz, for the excited level's tabulated quadrupole moment Q of −132 mb (Stone, IAEA, INDC(NDS)-0833, 2021).", "The isomer shift is against CaSnO₃ or SnO₂, from the density at the nucleus by a straight line that is fitted to the measured shifts of 27 sites. How well it ranks similar crystals hasn't been tested.", "Spin–orbit coupling is left out, which can move the gradients at and beside Sn. In our tests it moved some heavy elements' by next to nothing, and Bi's in Bi₂Se₃ by over half."], "values": {"sites": {"Sn": {"isomer_shift_mm_per_s": 1.95, "quadrupole_splitting_mm_per_s": 0.7, "Vzz_1e21_V_per_m2": -8.38, "asymmetry": 0.09, "Vzz_axis": "along c (towards a neighbouring Pd)"}}}, "structure": {"cell": {"a": 9.213, "b": 4.352, "c": 5.599, "beta": 109.16}, "sites": [["Pd", "2a", 0, 0, 0], ["Ag", "4i", 0.3305, 0, 0.1625], ["Ag", "4i", 0.3351, 0, 0.6733], ["Sn", "2c", 0, 0, 0.5]], "relaxed_in": "r²SCAN", "starting_structure": "a calculated one from the Alexandria database"}, "ground_state": {"method": "r²SCAN", "program": "dft", "energy_above_hull_meV_per_atom": 98, "magnetic_order": "none"}, "notes_on_the_results": {"notes": ["By Löwdin's projections, Sn's valence shell holds 1.59 s and 3.16 p electrons, of which the p orbital along the axis of Vzz holds 1.05 electrons, and the two across it 1.05 each on average. These counts move charge from anions to cations, so they compare only between sites with like neighbours, and to about 0.03 electron. In our tests an imbalance of under 0.2 electron followed the gradient poorly. In a few test crystals an s electron was worth about +3.6 mm/s of shift, and a p electron −0.4."]}, "run_times": {"this_property": ["r²SCAN single point with electric field gradients, 2 runs (6 atoms): 18 s (1,755 k-points) and 30 s (3,840 k-points) on 16 vCPUs.", "r²SCAN single point (6 atoms, 972 k-points): 30 s on 4 vCPUs (AMD EPYC).", "Together these used 15 vCPU-minutes."]}}